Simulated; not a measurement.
{"formula": "V2MnIr2CuAl2", "space_group": "P-4m2", "property": "electric field gradients and quadrupole couplings", "method": {"name": "r²SCAN", "program": "dft", "known_error": "These runs use the DFT code's usual PAW data, as the ground state did."}, "notes": ["The gradients are for atoms at rest. Vzz is the tensor's principal value of largest size. A coupling is the size of eQVzz/h, for the isotope's tabulated quadrupole moment Q (Stone, IAEA, INDC(NDS)-0833, 2021). A site's number counts its element's sites in the structure's order.", "Spin–orbit coupling is left out, which can move the gradients at and beside Ir. In our tests it moved some heavy elements' by next to nothing, and Bi's in Bi₂Se₃ by over half.", "The gradients are those of the magnetic state, whose order, uneven filling of the orbitals or slight distortion can give a site a gradient or an asymmetry that the structure's symmetry forbids. Where it makes a site's atoms differ, the largest is given. An NQR line leaves out the hyperfine field of that order, which would split it.", "The remaining notes are on the crystal's structure and ground state.", "r²SCAN can give a metal moments that are too large, or that the real one lacks, and can choose the wrong order."], "caution": "Some of these results are doubtful; see the notes after them.", "structure": {"cell": {"a": 4.236, "c": 5.968}, "sites": [["V", "2g", 0, 0.5, 0.2452], ["Mn", "1a", 0, 0, 0], ["Ir", "1b", 0.5, 0.5, 0], ["Ir", "1d", 0, 0, 0.5], ["Cu", "1c", 0.5, 0.5, 0.5], ["Al", "2g", 0, 0.5, 0.7424]], "relaxed_in": "r²SCAN", "starting_structure": "a calculated one from the Open Quantum Materials Database"}, "values": {"sites": {"V": {"Vzz_1e21_V_per_m2": 1.06, "asymmetry": 0.98, "isotope": "51V", "quadrupole_coupling_size_MHz": 1.33, "highest_NQR_line_MHz": 0.255}, "Mn": {"Vzz_1e21_V_per_m2": null}, "Ir1": {"Vzz_1e21_V_per_m2": 3.34, "asymmetry": 0.0, "Vzz_axis": "along c", "isotope": "191Ir", "quadrupole_coupling_size_MHz": 65.9, "highest_NQR_line_MHz": 33.0}, "Ir2": {"Vzz_1e21_V_per_m2": -3.57, "asymmetry": 0.0, "Vzz_axis": "along c", "isotope": "191Ir", "quadrupole_coupling_size_MHz": 70.4, "highest_NQR_line_MHz": 35.2}, "Cu": {"Vzz_1e21_V_per_m2": -0.57, "asymmetry": 0.0, "isotope": "63Cu", "quadrupole_coupling_size_MHz": 3.02, "highest_NQR_line_MHz": 1.51}, "Al": {"Vzz_1e21_V_per_m2": 0.65, "asymmetry": 0.9, "isotope": "27Al", "quadrupole_coupling_size_MHz": 2.31, "highest_NQR_line_MHz": 0.621}}}, "ground_state": {"method": "r²SCAN", "program": "dft", "energy_above_hull_meV_per_atom": 88, "magnetic_order": "antiferromagnetic"}, "notes_on_the_results": {"notes": ["In 10²¹ V/m², Vzz comes out as +0.23 (asymmetry 0.00) at Mn. That isn't given as a value, since it changes much with the k-points.", "By Löwdin's projections in the DFT code, Ir1's d orbitals hold 8.03 electrons, and dxy + dx²−y² − (dxz + dyz)/2 − dz² is −0.04, with z along the axis of Vzz; Ir2's d orbitals hold 8.09 electrons, and dxy + dx²−y² − (dxz + dyz)/2 − dz² is +0.04, with z along the axis of Vzz. These counts move charge from anions to cations, so they compare only between sites with like neighbours, and to about 0.03 electron. A positive imbalance makes Vzz more positive, but uneven p orbitals, which aren't counted, often outweigh it.", "The gradient at Ir1 and Ir2 is less sure than the known error says.", "At V, Cu and Al, a coarser mesh of k-points may change the gradient by up to a quarter, or by 0.04 × 10²¹ V/m² where it is small.", "Where the asymmetry is near 1, Vzz's sign and axis say little."]}, "run_times": {"this_property": ["r²SCAN single point with electric field gradients (16 atoms, 864 k-points, spin-polarised): 96 s on 16 vCPUs (Intel Xeon).", "r²SCAN single point with electric field gradients on a coarser k-mesh as a check (16 atoms, 432 k-points, spin-polarised): 2.0 min on 4 vCPUs (Intel Xeon).", "r²SCAN single point (16 atoms, 432 k-points, spin-polarised): 71 s on 16 vCPUs (Intel Xeon).", "Together these used 52 vCPU-minutes."]}}